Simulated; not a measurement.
{"material": "amorphous Al₅₀Si₅₀ oxynitride with 7% N", "nominal_atomic_percent": {"Al": 18.58, "N": 4.4, "O": 58.44, "Si": 18.58}, "how_its_cells_were_made": "The learned potential PET-MAD-S 1.6 cooled 6 melts of about 99 atoms (starting temperature 3800 to 4200 K) at 84 to 92 K/ps, with its pressure corrected to DFT's, to 45% of their starting temperature, and then to 300 K in a few ps. VASP, in r²SCAN+rVV10 without spin, then relaxed each glass's atoms and volume at 0 K. Springs kept the hot anions from pairing. So fast a quench leaves more disorder than a real glass has, and the composition may really crystallise or unmix.", "cell": "Number 1 of 6. One cell's values scatter about the glass's.", "atoms_in_the_cell": {"Al": 18, "N": 4, "O": 57, "Si": 18}, "structure": {"method": "A learned potential's quench, last relaxed in r²SCAN+rVV10 by our DFT code.", "cubic_cell_side_angstrom": 10.679, "positions_angstrom": {"Al": [[0.73, 5.51, 10.15], [0.21, 10.2, 5.06], [3.81, 3.2, 5.99], [10.04, 8.38, 8.99], [5.6, 5.18, 7.03], [2.52, 7.27, 9.49], [3.45, 0.35, 7.93], [3.47, 8.51, 1.14], [8.71, 0.81, 8.14], [3.15, 0.48, 5.3], [8.83, 8.67, 6.64], [10.21, 1.08, 1.71], [8.72, 9.01, 1.59], [6.4, 5.27, 10.32], [8.51, 6.21, 3.58], [9.72, 3.46, 8.35], [10.41, 3.91, 2.01], [10.38, 4.85, 5.17]], "N": [[9.26, 9.78, 8.02], [2.42, 5.43, 9.41], [6.78, 6.8, 3.6], [0.88, 5.03, 1.26]], "O": [[7.26, 1.45, 7.35], [6.31, 0.12, 2.64], [9.61, 8.75, 5.03], [6.52, 8.68, 9.38], [4.7, 8.16, 2.3], [5.63, 3.35, 6.05], [1.48, 0.86, 4.87], [8.83, 2.17, 9.37], [7.16, 3.77, 0.01], [7.29, 1.15, 0.44], [7.39, 7.81, 6.22], [9.05, 6.09, 5.28], [2.74, 7.6, 5.22], [9.11, 10.53, 2.16], [8.11, 2.82, 5.34], [10.17, 4.48, 9.59], [0.07, 3.04, 5.08], [1.37, 5.25, 5.42], [2.65, 7.82, 7.87], [7.69, 6.37, 9.92], [0.62, 6.94, 3.81], [0.58, 2.32, 2.75], [5.01, 2.1, 1.27], [9.3, 2.66, 1.26], [9.28, 7.69, 2.67], [2.43, 9.86, 0.95], [7.33, 5.21, 7.33], [9.57, 0.65, 5.08], [0.97, 9.27, 6.34], [2.77, 3.01, 4.54], [5.24, 5.28, 8.93], [4.02, 0.19, 3.89], [3.36, 9.88, 6.48], [5.27, 6.45, 5.87], [7.11, 8.19, 1.25], [2.26, 0.32, 9.16], [3.47, 1.62, 6.66], [3.79, 4.44, 7.22], [3.97, 3.13, 9.64], [0.32, 0.58, 0.27], [5.75, 9.04, 4.7], [9.0, 8.57, 10.52], [9.91, 2.01, 7.27], [6.16, 0.96, 5.07], [9.56, 4.75, 3.35], [2.85, 5.78, 3.24], [2.51, 1.82, 0.68], [4.96, 10.52, 8.51], [3.5, 4.25, 1.31], [9.76, 4.61, 6.95], [9.39, 7.2, 7.66], [2.66, 6.95, 0.91], [5.2, 10.26, 0.41], [3.98, 8.35, 10.04], [5.77, 6.02, 1.09], [0.63, 9.55, 3.44], [0.66, 7.39, 9.7]], "Si": [[3.73, 2.84, 0.57], [5.91, 0.77, 1.22], [8.09, 2.52, 0.11], [3.69, 4.57, 8.89], [6.75, 2.13, 6.0], [2.01, 6.38, 4.47], [8.68, 5.92, 6.91], [6.23, 7.52, 5.11], [7.51, 7.87, 10.32], [1.35, 2.35, 4.21], [2.39, 8.53, 6.5], [2.46, 5.49, 1.66], [1.91, 0.42, 0.07], [10.44, 8.26, 3.7], [5.57, 10.51, 4.06], [9.51, 2.09, 5.68], [5.97, 7.2, 2.15], [5.13, 9.47, 9.67]]}}, "density": {"method": "The volume that VASP's r²SCAN+rVV10 gave after the learned potential's quench.", "known_error": "It was 4% from the measured density (root mean square) in 45 oxide glasses and dense films.", "g_per_cm3": 2.67}, "thermal_conductivity": {"method": "Calculated by the harmonic theory of Allen and Feldman, in r²SCAN+rVV10 without spin, by our plane-wave PAW DFT code. That relaxed the cell's atoms again at its volume, to 0.003 eV/Å, and found its force constants by perturbation theory, at 500 eV and Γ. They were interpolated to 4×4×4 wavevectors, with the long-ranged forces of the Born charges. A mode's diffusivity sums its couplings to the others by the heat flux, and we gave that sum's delta function a Gaussian's standard deviation of 1.6 meV, which is four spacings of the lower half of the modes. The modes have Bose–Einstein statistics, and the structure is frozen at every temperature. Anharmonicity, the long free paths of sound waves, any electrons' heat and a film's interfaces are left out.", "known_error": "It usually reads low, and it failed its check on films. For about 55 bulk oxide glasses at room temperature, it gave a median 0.8 of the measured value, and 0.65 to 1.1 for eight in ten. About a quarter of those were measured as diffusivities, which we multiplied by our own heat capacities. For 19 oxide and nitride films the median was 0.8 too, but that range was 0.5 to 1.6, and it predicted the changes between one laboratory's films no better than assuming none. In–Zn and In–Ga–Zn oxides read 0.45 to 0.75, and no oxide of Hf or Zr could be checked. Other temperatures are nearly unchecked, and the cold values can be much lower still, as Si₃N₄'s was at 100 K.", "at_300_k_w_per_m_k": 1.07, "along_x_y_and_z_at_300_k_w_per_m_k": [0.964, 1.22, 1.04], "by_temperature_w_per_m_k": {"100 K": 0.475, "150 K": 0.701, "200 K": 0.865, "250 K": 0.985, "300 K": 1.07, "400 K": 1.19, "500 K": 1.26, "600 K": 1.31}}, "dielectric_response": {"method": "Perturbation theory in r²SCAN+rVV10 by our DFT code, on a shifted 2×2×2 mesh, with the ions' part from the harmonic modes at Γ. One soft mode can dominate that part in a cell.", "known_error": "These weren't themselves checked against measurements. In 356 oxide cells both constants were a median 2% above those of a method in VASP, whose static constant erred by about 25% against measured oxides. That one was 1.6 to 1.8 times too high for five of nine films with much La or Zr, and only 0.4 to 0.6 of the four highest measured constants, those of Nb₂O₅, SrTa₂O₆, LaLuO₃ and a bismuth borate.", "electronic_dielectric_constant": 2.57, "static_dielectric_constant": 6.67, "mean_born_charges_e": {"Al": 2.71, "N": -2.0, "O": -1.72, "Si": 3.19}}, "run_times": ["r²SCAN+rVV10 relaxation, perturbation theory with a field and Allen–Feldman sums in our DFT code (97 atoms): 362 s on 16 vCPUs (AMD EPYC)."]}